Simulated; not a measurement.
{"material": "amorphous Zr₆₁Al₂₃Hf₁₆ oxide", "family": "amorphous high-κ oxides", "design": {"base": "Zr", "second": "Hf", "second_percent": 16, "third": "Al", "third_percent": 23, "fourth": null, "fourth_percent": 0, "nitrogen": 0}, "nominal_atomic_percent": {"Al": 7.97, "Hf": 5.55, "O": 65.34, "Zr": 21.14}, "method": "One cell of this glass, which learned potentials quenched from the melt and DFT then relaxed. One cell's values scatter about the glass's. Springs kept the hot anions from pairing. So fast a quench leaves more disorder than a real glass has, and the composition may really crystallise or unmix. VASP then calculated the cells in r²SCAN+rVV10 at one k-point, without spin. A cell counts as relaxed if no force is over 0.15 eV/Å. A learned potential proposes how the ions follow a strain or a field, and directions in which it slides are pinned. That can leave one cell's modulus a fifth too high. The moduli are Voigt's averages, an upper bound. Neighbours are counted within 1.32 times the cation's usual distance to its three nearest anions, and their means are over the cations. The mean bond length averages each kind of bond's median. The formation energy is from the elements' crystals and molecules, whose runs had their own cutoff and k-meshes, with no correction. The electrons' responses are plain r²SCAN's. The spectrum is of independent electrons on a finer mesh, with the empty bands raised by HSE06's shift. Tauc's line is fitted where α is 30,000 to 200,000 per cm, and no gap is given where it ends well below the cells' lowest transitions. The index is at 633 nm, from ε∞ in a finite field, with that spectrum's dispersion.", "check_against_measurements": {"summary": "Against measurements on dense films and bulk glasses of oxides and oxynitrides, this method's mean error, and its root-mean-square error in a change, were: density 1% low and 5% (45 cases); Young's modulus 18% low and 21% (29 cases); index 1% high and 3% (34 cases); dielectric constant κ 3% low and 37% (76 cases); Tauc gap 13% low and 23% (31 cases, and 1 with no value). Over amorphous materials of all sorts, they were 1% high and 2% for 50 bond lengths, and 1% high and 13% for 53 coordination numbers. No formation energy or thermal conductivity was compared.", "properties": {"density": {"bar": "met", "least_change_taken_as_resolved": "12%"}, "Young's modulus": {"bar": "missed, with an error in a change of 21% (23% among films), against a bar of 11% and 64% for predicting no change", "least_change_taken_as_resolved": "26%"}, "refractive index": {"bar": "missed, with an error in a change of 4.1% among films, against a bar of 3.5% and 19% for predicting no change", "least_change_taken_as_resolved": "7%"}, "dielectric constant κ": {"bar": "missed, with an error in a change of 37% (45% among films), against a bar of 15% and 90% for predicting no change", "least_change_taken_as_resolved": "57%"}, "Tauc gap": {"bar": "missed, with an error in a change of 23%, against a bar of 9% and 39% for predicting no change", "least_change_taken_as_resolved": "26%"}, "mean bond length": {"bar": "missed, with an error in a change of 2.7% among films, against a bar of 2% and 22% for predicting no change", "least_change_taken_as_resolved": "4%"}, "mean coordination number": {"bar": "missed, with an error in a change of 13% (15% among films), against a bar of 10% and 69% for predicting no change", "least_change_taken_as_resolved": "17%"}}}, "known_limit": "In the comparison with measurements, five of nine films with much La or Zr had a calculated κ of 1.6 to 1.8 times the measured one, though two of LaLuO₃ had a third too little. So a rise in κ that comes from adding either may not be real.", "atoms_in_the_cell": {"Al": 8, "Hf": 5, "O": 66, "Zr": 22}, "density_g_per_cm3": 5.539, "youngs_modulus_gpa": 103.153, "mean_coordination": 5.857, "mean_bond_length_angstrom": 2.069, "formation_energy_ev_per_atom": -3.555, "bulk_modulus_gpa": 97.66, "shear_modulus_gpa": 38.956, "failures": [], "structure_from_the_learned_potential": {"cubic_cell_side_angstrom": 10.784, "positions_angstrom": {"Al": [[3.439, 7.346, 9.504], [4.344, 4.024, 2.997], [6.703, 6.289, 8.62], [2.729, 0.007, 1.166], [10.596, 0.868, 8.811], [8.044, 8.656, 4.649], [2.169, 10.257, 5.315], [5.608, 0.069, 0.625]], "Hf": [[7.267, 5.351, 3.532], [7.494, 7.574, 1.098], [5.812, 1.267, 8.517], [7.315, 0.913, 3.66], [3.569, 4.464, 7.854]], "O": [[1.521, 6.669, 4.864], [3.606, 2.633, 3.782], [6.748, 6.703, 10.287], [4.575, 2.723, 7.298], [5.274, 5.121, 4.046], [3.866, 10.459, 4.73], [6.538, 5.317, 1.629], [4.515, 0.52, 9.945], [3.118, 4.89, 5.881], [10.238, 6.598, 10.556], [9.346, 1.651, 9.688], [7.392, 2.435, 7.916], [7.464, 3.183, 3.252], [6.769, 9.875, 4.502], [9.109, 8.396, 6.115], [1.873, 0.101, 2.709], [1.494, 1.38, 9.067], [2.17, 9.931, 10.499], [3.353, 7.805, 3.027], [9.066, 8.709, 0.537], [10.485, 4.131, 9.709], [10.494, 0.531, 7.085], [2.01, 9.741, 7.064], [10.669, 10.632, 0.741], [6.872, 1.23, 10.541], [10.484, 5.981, 7.235], [7.528, 7.008, 4.705], [6.566, 3.743, 10.085], [6.697, 10.395, 7.917], [4.659, 7.971, 5.366], [6.807, 7.509, 7.382], [10.715, 1.338, 3.537], [3.589, 3.78, 9.82], [6.096, 1.773, 5.173], [1.551, 4.139, 7.84], [4.891, 3.499, 1.423], [0.773, 8.325, 1.97], [0.421, 8.012, 8.512], [6.266, 7.954, 2.606], [8.708, 1.294, 5.093], [9.271, 8.808, 3.418], [0.639, 5.804, 2.427], [0.949, 3.436, 4.567], [6.804, 9.558, 0.434], [8.068, 5.259, 8.207], [1.887, 7.493, 10.4], [5.101, 5.607, 8.649], [4.285, 10.064, 1.6], [4.078, 6.736, 0.273], [1.626, 5.089, 0.139], [0.632, 9.509, 4.864], [4.199, 8.694, 8.646], [6.024, 1.094, 2.13], [7.433, 4.725, 5.578], [4.369, 0.245, 7.278], [9.739, 3.32, 6.456], [3.126, 5.242, 2.731], [9.861, 5.704, 4.827], [2.0, 1.239, 5.537], [2.691, 6.33, 8.297], [0.613, 3.175, 1.442], [8.664, 3.68, 0.681], [8.85, 6.275, 2.278], [10.012, 10.008, 9.151], [8.608, 0.403, 2.147], [2.645, 1.779, 0.976]], "Zr": [[4.837, 9.099, 3.384], [10.613, 10.26, 2.708], [2.287, 6.718, 1.52], [1.774, 3.066, 10.434], [10.272, 4.947, 0.982], [0.757, 5.952, 9.03], [10.705, 1.834, 5.504], [10.709, 9.246, 7.057], [10.591, 7.151, 3.611], [0.898, 4.948, 5.894], [3.616, 6.376, 4.575], [8.583, 10.699, 0.12], [8.539, 3.519, 9.381], [4.102, 1.655, 5.55], [5.475, 9.021, 7.103], [0.208, 8.7, 10.555], [8.599, 6.259, 6.411], [7.75, 2.859, 6.028], [5.177, 5.059, 0.012], [2.908, 10.567, 8.752], [6.841, 2.893, 1.265], [1.654, 2.237, 2.895]]}}, "structure_relaxed_by_dft": {"cubic_cell_side_angstrom": 10.774, "positions_angstrom": {"Al": [[3.462, 7.333, 9.489], [4.347, 4.014, 2.993], [6.687, 6.303, 8.617], [2.728, 0.006, 1.169], [10.583, 0.875, 8.784], [8.023, 8.641, 4.633], [2.168, 10.23, 5.297], [5.603, 0.067, 0.621]], "Hf": [[7.272, 5.341, 3.53], [7.494, 7.588, 1.095], [5.808, 1.277, 8.515], [7.304, 0.911, 3.66], [3.562, 4.462, 7.846]], "O": [[1.52, 6.659, 4.873], [3.604, 2.626, 3.776], [6.761, 6.673, 10.291], [4.586, 2.726, 7.302], [5.274, 5.106, 4.047], [3.876, 10.44, 4.752], [6.516, 5.273, 1.638], [4.514, 0.505, 9.939], [3.114, 4.856, 5.873], [10.238, 6.603, 10.558], [9.344, 1.659, 9.676], [7.392, 2.432, 7.915], [7.466, 3.168, 3.257], [6.752, 9.864, 4.505], [9.102, 8.385, 6.091], [1.881, 0.096, 2.716], [1.49, 1.374, 9.046], [2.164, 9.926, 10.496], [3.352, 7.79, 3.025], [9.069, 8.713, 0.542], [10.478, 4.136, 9.709], [10.48, 0.528, 7.063], [2.0, 9.726, 7.045], [10.666, 10.642, 0.737], [6.862, 1.227, 10.53], [10.465, 5.993, 7.232], [7.507, 6.997, 4.704], [6.552, 3.729, 10.071], [6.692, 10.401, 7.895], [4.662, 7.949, 5.357], [6.8, 7.523, 7.381], [10.703, 1.344, 3.514], [3.576, 3.763, 9.803], [6.089, 1.773, 5.172], [1.543, 4.135, 7.842], [4.874, 3.473, 1.417], [0.777, 8.32, 1.966], [0.421, 8.012, 8.514], [6.268, 7.942, 2.61], [8.701, 1.294, 5.084], [9.249, 8.799, 3.406], [0.643, 5.809, 2.435], [0.948, 3.432, 4.56], [6.8, 9.543, 0.426], [8.04, 5.259, 8.195], [1.909, 7.49, 10.384], [5.087, 5.617, 8.64], [4.284, 10.053, 1.599], [4.091, 6.726, 0.275], [1.63, 5.093, 0.142], [0.629, 9.48, 4.838], [4.192, 8.69, 8.624], [6.013, 1.081, 2.134], [7.436, 4.719, 5.568], [4.353, 0.263, 7.286], [9.743, 3.323, 6.453], [3.119, 5.223, 2.735], [9.846, 5.695, 4.818], [1.991, 1.225, 5.514], [2.688, 6.323, 8.289], [0.612, 3.191, 1.445], [8.646, 3.69, 0.68], [8.832, 6.271, 2.277], [10.002, 10.008, 9.131], [8.597, 0.395, 2.153], [2.628, 1.773, 0.968]], "Zr": [[4.835, 9.086, 3.381], [10.597, 10.248, 2.697], [2.287, 6.71, 1.512], [1.755, 3.069, 10.416], [10.255, 4.954, 0.994], [0.762, 5.96, 9.024], [10.697, 1.827, 5.482], [10.691, 9.234, 7.053], [10.598, 7.158, 3.628], [0.877, 4.931, 5.897], [3.609, 6.357, 4.574], [8.585, 10.696, 0.112], [8.526, 3.525, 9.372], [4.092, 1.663, 5.556], [5.467, 9.033, 7.07], [0.22, 8.698, 10.546], [8.581, 6.26, 6.409], [7.743, 2.852, 6.027], [5.163, 5.035, 0.012], [2.907, 10.55, 8.743], [6.834, 2.894, 1.272], [1.658, 2.241, 2.886]]}}, "run_times": ["melt and quench on the learned potential PET-MAD-S 1.6 (with VASP's single points, to correct its pressure), 6 runs (98 to 101 atoms): 4,146 to 7,650 s each on 4 vCPUs (AMD EPYC, Intel Xeon).", "r²SCAN+rVV10 relaxation in VASP, 6 runs (98 to 101 atoms): 244 to 600 s each on 16 vCPUs (AMD EPYC, Intel Xeon).", "r²SCAN response to a field in VASP, 4 runs (98 to 101 atoms): 960 to 2,057 s each on 16 vCPUs (AMD EPYC, Intel Xeon).", "r²SCAN+rVV10 force constants in VASP, 4 runs (98 to 101 atoms): 568 to 1,031 s each on 16 vCPUs (AMD EPYC, Intel Xeon).", "r²SCAN+rVV10 elastic constants in VASP, 6 runs (98 to 101 atoms): 828 to 1,338 s each on 16 vCPUs (AMD EPYC, Intel Xeon).", "HSE06 levels in VASP, 4 runs (98 to 101 atoms): 306 to 355 s each on 16 vCPUs (AMD EPYC).", "r²SCAN optical spectrum in VASP, 4 runs (98 to 101 atoms): 718 to 1,359 s each on 16 vCPUs (AMD EPYC)."]}